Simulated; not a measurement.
{"material": "amorphous SiO₂/largely crystalline HfO₂ with an oxide layer of Tm", "family": "dipole layers between amorphous silica and largely crystalline hafnia", "design": {"dopant": "Tm", "codopant": null, "share": 50}, "added_cations_1e14_per_cm2": {"Tm": 7.26}, "method": "Learned potentials made this structure. NEP89 quenched the two films, and PET-MAD relaxed them, and then, with every mass set to 25 u, melted the middle of the stack at 5000 K, held it at 3200 K for 4.5 ps, cooled it to 1400 K in 9 ps and then to 100 K, and relaxed it. r²SCAN in our DFT code at 500 eV (PAW, Γ point, dipole correction) then relaxed it for up to 12 steps, towards 0.12 eV/Å. Atoms tagged 0 stayed where the potentials put them, and those tagged 2 moved as one body. The undoped stacks' and crystalline oxides' values were calculated beforehand in our DFT code, with the same PAW files. A threshold shift is the vacuum step of a blank, which is the same stack with a layer of HfO₂, less this stack's. The learned potential is poor for open 4f shells, so it melted Lu in place of Tm, and only the DFT relaxation tells the two apart. There Tm is trivalent, with its 4f electrons held in the core, so their levels are left out of the gap.", "check_against_measurements": "This method missed its check: for six elements, differences between mean shifts were 0.32 V off, where 0.25 was allowed and predicting no change gives 0.44. That supports a large change's direction, and not its size. The other quantities are unchecked. No measured shift was compared for Tm.", "limits": "There is no silicon channel, gate metal or fixed charge, and the layer was put at the interface by hand. The potentials have no explicit long-range electrostatics. PET-MAD's energies favour large dipoles more than r²SCAN's do, so it probably exaggerates differences between layers. The slab's free faces can set its gap. The melt's height is fixed by an assumed volume for each oxide, which the added thickness mostly repeats.", "note": "This is one small glass. Its step scatters from glass to glass by 0.6 to 1.2 V, depending on the layer, so only the mean of many is a prediction. A state's shares are as our DFT code divides it among the atoms, and another division would give other shares.", "caution": "Some of these results are doubtful; see the notes after them.", "zero_of_the_shifts": "The blank only adds HfO₂ to HfO₂, which should shift nothing, yet its vacuum step lies 0.26 ± 0.05 V from that of the stack with no layer, for an unknown cause. So the zero of these shifts is unsure by about that much, and those from the blank were mostly more negative than the measured ones.", "threshold_shift_of_all_cells_V": {"mean": -0.266, "standard_error": 0.083, "cells": 126, "mean_from_the_stack_with_no_layer": -0.01}, "r2SCAN": {"vacuum_step_hafnia_less_silica_eV": 0.01, "slab_gap_eV": 3.127, "highest_filled_state_shares": {"Si": 0.0, "O": 0.96, "Hf": 0.04, "Tm": 0.0}, "lowest_empty_state_shares": {"Si": 0.03, "O": 0.59, "Hf": 0.11, "Tm": 0.27}, "threshold_shift_V": -1.805, "largest_force_left_eV_per_angstrom": 0.1, "dopants": {"Tm": {"effective_coordination_number": 5.21, "oxygen_bond_angstrom": 2.224, "share_of_its_oxygens_on_Si": 0.41, "share_of_its_oxygens_on_Hf": 0.59}}, "Si_O_Si_bridges": 43, "oxygens_on_one_Si": 10, "O_O_bonds": 0}, "structure_from_the_learned_potentials": {"cell_angstrom": [10.5, 10.5, 29.0], "elements": "Si O O Si O O Si O O O O O O O O O O O Si Si O Si O O O O Si Si O O Si O O Si Si O Si O Si Si O O O O Si Si O O O O O O O Si Si O O O Si Si Si O O Si O O O Si O O O Si O O O O Hf O O O O Hf O O O O Hf O O O O O O Hf O Hf O O Hf O O O O Hf Hf Hf Hf Hf O Hf Hf Hf Hf O Hf Hf Hf O Hf O O O O Hf O Hf O O O O O O O O O O Hf O O Hf O Hf O O Tm O O O O Tm O Tm O Tm O O Tm O Tm Tm O Tm O O", "tags": "00100110100011011001000010011011101100100111100001101101110010010111010111121121111211222212122221221222112121112122112211122111221212221122211211111111111111111111", "positions_angstrom": [[9.808, 4.388, 6.023], [6.827, 3.411, 7.816], [3.674, 6.625, 12.971], [0.954, 9.727, 6.47], [6.502, 7.398, 5.474], [5.075, 7.041, 9.804], [2.989, 4.509, 9.231], [2.878, 5.903, 8.379], [7.901, 7.269, 9.839], [0.759, 0.532, 5.484], [5.803, 4.938, 6.026], [9.678, 7.114, 7.478], [2.931, 4.193, 13.283], [5.356, 1.701, 12.728], [9.866, 4.404, 7.637], [3.015, 8.379, 9.107], [10.384, 1.308, 11.664], [4.779, 7.23, 7.311], [6.358, 0.833, 6.458], [10.237, 10.41, 10.816], [8.28, 4.0, 5.628], [10.03, 7.358, 5.915], [0.396, 3.266, 5.53], [7.738, 0.859, 7.357], [6.078, 2.221, 10.188], [0.888, 8.255, 5.789], [6.811, 3.658, 6.22], [8.182, 9.795, 12.798], [3.195, 0.758, 14.423], [4.859, 0.7, 7.174], [10.457, 4.139, 9.091], [1.486, 5.785, 14.922], [7.966, 2.485, 11.987], [3.263, 0.778, 7.608], [5.883, 3.515, 9.161], [3.34, 4.894, 10.773], [3.914, 7.117, 8.654], [10.159, 9.804, 7.492], [6.577, 1.624, 11.641], [6.037, 6.415, 6.669], [4.265, 3.652, 8.635], [9.19, 6.079, 12.429], [7.075, 0.047, 11.813], [1.551, 3.756, 9.101], [2.859, 5.437, 12.238], [0.844, 1.93, 6.335], [7.196, 6.24, 7.828], [6.655, 10.052, 5.477], [10.175, 5.834, 5.348], [10.379, 3.798, 12.188], [10.274, 5.447, 10.042], [2.39, 1.992, 6.898], [1.158, 9.838, 10.347], [4.762, 0.835, 14.012], [7.415, 8.677, 5.871], [1.333, 5.967, 12.058], [9.521, 3.033, 9.852], [3.191, 0.598, 9.228], [9.21, 0.554, 8.004], [8.287, 7.394, 8.246], [9.496, 2.637, 11.417], [6.299, 2.237, 5.613], [8.869, 8.301, 5.227], [2.782, 9.71, 10.037], [10.222, 1.77, 7.535], [6.357, 6.756, 11.873], [9.46, 9.433, 11.85], [6.512, 6.424, 10.299], [7.6, 8.695, 7.514], [9.19, 0.278, 9.603], [2.43, 9.941, 7.138], [10.382, 5.429, 11.664], [2.614, 3.462, 15.829], [7.68, 8.429, 13.536], [5.041, 6.661, 18.221], [6.288, 9.134, 23.762], [1.223, 7.189, 16.21], [5.304, 2.816, 19.103], [2.79, 9.137, 23.764], [9.843, 5.49, 19.978], [6.352, 0.025, 20.163], [7.896, 10.106, 18.894], [2.901, 8.561, 16.446], [4.535, 6.732, 21.759], [5.034, 4.442, 17.03], [0.61, 1.722, 15.437], [4.533, 2.734, 23.336], [9.786, 6.695, 23.72], [1.036, 9.456, 21.95], [2.786, 3.882, 23.773], [7.666, 5.435, 17.902], [6.284, 1.441, 23.706], [2.938, 5.929, 19.889], [2.787, 0.071, 22.23], [1.029, 1.486, 21.751], [6.288, 0.072, 22.234], [4.532, 1.481, 21.75], [3.807, 1.413, 17.491], [9.788, 0.076, 22.236], [9.788, 9.139, 23.768], [6.478, 8.437, 16.403], [4.538, 9.454, 21.944], [8.037, 1.485, 21.754], [4.538, 7.988, 23.34], [2.005, 2.486, 17.391], [8.025, 6.338, 19.691], [1.034, 2.734, 23.34], [1.04, 10.106, 19.432], [6.281, 3.882, 23.763], [1.146, 5.275, 18.892], [6.372, 6.457, 16.671], [9.174, 4.729, 16.714], [8.039, 7.988, 23.341], [2.516, 6.122, 17.418], [6.285, 5.322, 22.239], [2.785, 5.323, 22.246], [3.348, 7.717, 18.56], [9.506, 3.823, 14.994], [1.037, 7.99, 23.345], [9.785, 1.443, 23.711], [6.283, 5.357, 20.124], [2.776, 0.283, 20.113], [5.177, 9.742, 14.044], [9.787, 5.325, 22.247], [8.04, 6.734, 21.758], [5.832, 2.514, 17.087], [7.94, 8.146, 18.92], [5.696, 5.969, 14.875], [8.037, 4.208, 21.953], [8.041, 9.457, 21.948], [2.596, 3.697, 18.87], [2.787, 6.695, 23.717], [1.237, 0.551, 17.709], [2.782, 1.44, 23.701], [1.036, 4.209, 21.958], [6.29, 6.692, 23.711], [4.659, 0.836, 19.46], [10.415, 6.267, 17.425], [4.532, 4.205, 21.948], [8.035, 2.736, 23.34], [9.784, 3.885, 23.773], [4.576, 4.76, 19.098], [9.632, 10.438, 19.923], [1.033, 6.736, 21.763], [1.659, 10.367, 15.622], [4.368, 9.407, 18.551], [6.424, 4.813, 10.012], [1.41, 8.271, 18.878], [8.714, 10.455, 17.025], [3.647, 5.175, 15.136], [0.217, 8.778, 15.456], [8.514, 8.826, 15.605], [7.772, 3.01, 16.802], [8.992, 1.645, 15.63], [5.557, 1.452, 15.337], [8.3, 6.479, 15.642], [4.855, 8.296, 12.479], [3.657, 9.522, 11.356], [1.056, 3.59, 14.317], [4.93, 9.907, 16.505], [0.262, 3.742, 17.71], [7.544, 6.298, 13.579], [6.267, 0.629, 17.822], [8.551, 0.165, 14.138]]}, "structure_after_r2SCAN": {"cell_angstrom": [10.5, 10.5, 29.0], "elements": "Si O O Si O O Si O O O O O O O O O O O Si Si O Si O O O O Si Si O O Si O O Si Si O Si O Si Si O O O O Si Si O O O O O O O Si Si O O O Si Si Si O O Si O O O Si O O O Si O O O O Hf O O O O Hf O O O O Hf O O O O O O Hf O Hf O O Hf O O O O Hf Hf Hf Hf Hf O Hf Hf Hf Hf O Hf Hf Hf O Hf O O O O Hf O Hf O O O O O O O O O O Hf O O Hf O Hf O O Tm O O O O Tm O Tm O Tm O O Tm O Tm Tm O Tm O O", "tags": "00100110100011011001000010011011101100100111100001101101110010010111010111121121111211222212122221221222112121112122112211122111221212221122211211111111111111111111", "positions_angstrom": [[9.808, 4.388, 6.023], [6.827, 3.411, 7.816], [3.688, 6.801, 12.832], [0.954, 9.727, 6.47], [6.502, 7.398, 5.474], [5.086, 7.016, 9.78], [2.998, 4.514, 9.229], [2.878, 5.903, 8.379], [7.891, 7.294, 9.828], [0.759, 0.532, 5.484], [5.803, 4.938, 6.026], [9.678, 7.114, 7.478], [2.886, 4.446, 13.309], [5.33, 1.998, 12.565], [9.866, 4.404, 7.637], [3.024, 8.381, 9.142], [10.435, 1.474, 11.61], [4.779, 7.23, 7.311], [6.358, 0.833, 6.458], [10.297, 10.527, 10.837], [8.28, 4.0, 5.628], [10.03, 7.358, 5.915], [0.396, 3.266, 5.53], [7.738, 0.859, 7.357], [6.119, 2.245, 10.074], [0.888, 8.255, 5.789], [6.811, 3.658, 6.22], [8.1, 9.995, 12.711], [3.166, 1.266, 14.377], [4.859, 0.7, 7.174], [10.472, 4.191, 9.078], [1.5, 6.382, 14.78], [7.965, 2.594, 11.957], [3.263, 0.778, 7.608], [5.884, 3.564, 9.137], [3.378, 4.907, 10.758], [3.914, 7.117, 8.654], [10.159, 9.804, 7.492], [6.571, 1.756, 11.549], [6.037, 6.415, 6.669], [4.265, 3.652, 8.635], [9.286, 6.474, 12.268], [7.005, 0.175, 11.68], [1.554, 3.769, 9.112], [2.892, 5.584, 12.158], [0.844, 1.93, 6.335], [7.196, 6.24, 7.828], [6.655, 10.052, 5.477], [10.175, 5.834, 5.348], [10.263, 4.028, 12.131], [10.289, 5.562, 9.926], [2.39, 1.992, 6.898], [1.229, 9.9, 10.458], [4.718, 1.288, 13.919], [7.415, 8.677, 5.871], [1.359, 6.068, 11.934], [9.497, 3.128, 9.826], [3.214, 0.588, 9.225], [9.21, 0.554, 8.004], [8.287, 7.394, 8.246], [9.497, 2.769, 11.392], [6.299, 2.237, 5.613], [8.869, 8.301, 5.227], [2.855, 9.716, 10.099], [10.222, 1.77, 7.535], [6.404, 6.746, 11.894], [9.454, 9.626, 11.886], [6.509, 6.445, 10.321], [7.6, 8.695, 7.514], [9.248, 0.323, 9.603], [2.43, 9.941, 7.138], [10.377, 5.64, 11.538], [2.376, 3.999, 15.815], [7.523, 8.659, 13.428], [4.935, 7.314, 18.05], [6.252, 10.095, 23.562], [1.193, 7.784, 16.065], [5.306, 3.551, 18.937], [2.754, 10.098, 23.564], [9.79, 6.332, 19.82], [6.358, 0.86, 19.983], [7.869, 10.898, 18.717], [2.832, 9.189, 16.355], [4.498, 7.692, 21.56], [4.967, 5.101, 16.827], [0.238, 2.224, 14.941], [4.497, 3.694, 23.136], [9.75, 7.656, 23.521], [1.0, 10.417, 21.751], [2.75, 4.843, 23.574], [7.592, 6.102, 17.815], [6.248, 2.401, 23.507], [2.885, 6.685, 19.78], [2.751, 1.032, 22.03], [0.993, 2.446, 21.551], [6.252, 1.032, 22.034], [4.496, 2.442, 21.55], [3.799, 2.127, 17.386], [9.752, 1.036, 22.037], [9.752, 10.1, 23.569], [6.369, 9.028, 16.326], [4.501, 10.415, 21.745], [8.001, 2.445, 21.555], [4.502, 8.948, 23.14], [1.995, 3.15, 17.49], [7.983, 7.154, 19.52], [0.998, 3.694, 23.141], [0.994, 10.811, 19.302], [6.245, 4.843, 23.564], [1.089, 5.98, 18.805], [6.261, 7.056, 16.524], [9.084, 5.312, 16.695], [8.003, 8.948, 23.141], [2.432, 6.752, 17.331], [6.249, 6.283, 22.04], [2.749, 6.284, 22.046], [3.278, 8.407, 18.438], [9.283, 4.631, 14.824], [1.001, 8.95, 23.146], [9.748, 2.404, 23.511], [6.225, 6.215, 19.962], [2.678, 1.188, 19.897], [5.13, 10.208, 14.043], [9.75, 6.286, 22.047], [8.004, 7.694, 21.559], [5.747, 3.174, 16.94], [7.97, 8.942, 18.697], [5.613, 6.658, 14.686], [8.001, 5.168, 21.754], [8.004, 10.417, 21.748], [2.6, 4.415, 18.873], [2.751, 7.655, 23.517], [1.157, 1.25, 17.525], [2.746, 2.401, 23.502], [1.0, 5.17, 21.759], [6.254, 7.653, 23.511], [4.618, 1.566, 19.313], [10.359, 6.895, 17.271], [4.496, 5.166, 21.749], [7.999, 3.697, 23.141], [9.748, 4.845, 23.573], [4.545, 5.472, 19.033], [9.609, 11.288, 19.71], [0.996, 7.697, 21.563], [1.444, 11.042, 15.449], [4.287, 10.102, 18.486], [6.44, 4.83, 10.012], [1.348, 8.977, 18.787], [8.619, 11.132, 16.796], [3.574, 5.662, 15.03], [0.122, 9.342, 15.355], [8.417, 9.341, 15.574], [7.695, 3.631, 16.663], [8.674, 2.194, 15.302], [5.539, 2.067, 15.154], [8.213, 7.059, 15.606], [5.05, 8.441, 12.685], [3.795, 9.537, 11.376], [0.882, 4.168, 14.254], [4.825, 10.514, 16.402], [0.212, 4.388, 17.683], [7.722, 6.457, 13.591], [6.197, 1.293, 17.641], [8.369, 0.46, 13.996]]}, "notes_on_the_results": {"known_limit": "Where our DFT code holds a lanthanide's 4f shell in the core, it uses pslibrary's PAW files with an added f projector. That projector was set by agreement with VASP, so a repeat in VASP isn't wholly independent. "}, "run_times": ["melt and quench of 2 cells with the learned potential PET-MAD, 64 runs (164 atoms): 2,026 to 4,630 s each on 4 vCPUs (AMD EPYC, Intel Xeon).", "r²SCAN relaxation in our DFT code, 127 runs (164 atoms): 117 to 1,345 s each on 16 vCPUs (AMD EPYC, Intel Xeon).", "HSE06 single point in our DFT code, 4 runs (164 atoms): 503 to 930 s each on 16 vCPUs (AMD EPYC, Intel Xeon)."]}